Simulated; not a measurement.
{"formula": "Rb2LaReN4", "space_group": "I-4", "property": "spin–orbit splittings at the band edges", "method": {"name": "r²SCAN with spin–orbit coupling", "program": "dft", "known_error": "In our tests on 11 semiconductors with no atom heavier than tellurium, r²SCAN's split-off energies were typically 5% under the measured ones (in Carrier and Wei, arXiv:cond-mat/0403409), while its gaps are usually too narrow, and its spin splittings have had only one test against measurement (Sakano et al., arXiv:1205.3005)."}, "notes": ["The bands, and so the gap, were made self-consistent with spin–orbit coupling, with no atom moved.", "Coordinates of k are in the reciprocal axes of the conventional cell.", "The remaining notes are on the crystal's structure and ground state.", "The gap in r²SCAN is typically 20 to 30% too narrow, by our tests."], "structure": {"cell": {"a": 6.351, "c": 8.517}, "sites": [["Rb", "2a", 0, 0, 0], ["Rb", "2c", 0, 0.5, 0.25], ["La", "2b", 0, 0, 0.5], ["Re", "2d", 0, 0.5, 0.75], ["N", "8g", 0.1294, 0.3007, 0.631]], "relaxed_in": "r²SCAN", "starting_structure": "a calculated one from the Alexandria database"}, "values": {"r²SCAN_gap_without_the_coupling_eV": 2.24, "r²SCAN_gap_with_the_coupling_eV": 2.22, "valence_top_at": "near k = (0.21, 0.62, 0)", "conduction_bottom_at": "Γ", "valence_spin_splitting_meV": 54, "conduction_spin_splitting_meV": 0, "conduction_spin_splitting_coefficient_α_eV_Å": 0.11}, "ground_state": {"method": "r²SCAN", "program": "dft", "energy_above_hull_meV_per_atom": 0, "magnetic_order": "none"}, "notes_on_the_results": {"notes": ["Without the coupling, neither edge is a threefold level that lies clear of the other bands, so no split-off energy is given.", "Spins at the valence edge: the band's two branches lie 54 meV apart. The edge is a valley away from the k-points at which time reversal makes them meet, so it has no linear coefficient.", "Spins at the conduction edge: the band's two branches lie within 1 meV of each other. Near Γ they part by 2αk, with a linear coefficient α of 0.11 eV Å across [0 0 1] and next to nothing along it. The spins turn the opposite way to k as k goes round the point, in Dresselhaus's pattern. Their component along any one axis makes up at most 50% of their squared length, with each direction of k weighted by its splitting squared. Rashba's pattern makes up 0% of the spins' squared length, with the same weights."]}, "run_times": {"this_property": ["r²SCAN+SOC single point with band energies (8 atoms, 4×4×4 k-mesh, with a search for the band edges over many further k-points): 11 s on 16 vCPUs (AMD EPYC)."]}}